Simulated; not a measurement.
{"formula": "Ba3CdNb2O9", "space_group": "P-3m1", "property": "Bader charges", "method": {"name": "r²SCAN, with Bader's analysis of the density", "program": "our DFT code", "known_error": "In our tests on over 100 crystals, our DFT code's and VASP's mean charges of an element differed by 0.01 e in the median, and by about 0.3 e at most, in perchlorates, where our DFT code's match a calculation with all the electrons."}, "notes": ["Sites are numbered by element in the order of the structure's list, and are given only where an element's atoms differ by 0.05 e or more.", "A Bader charge is not an oxidation state: in a salt it's usually smaller, and in an alloy it also counts how the atoms share the space.", "Our own script averages the atoms' charges, and gives any maximum of the density on a bond between two like atoms of a non-metal or metalloid to those atoms.", "The remaining notes are on the crystal's structure and ground state.", "In a wide-gap oxide of Ti, V, Nb, Ta, Mo or W, the gap in r²SCAN is typically 0 to 15% below the measured edge of absorption, by our tests."], "structure": {"cell": {"a": 5.891, "c": 7.273}, "sites": [["Ba", "1a", 0, 0, 0], ["Ba", "2d", "1/3", "2/3", 0.3323], ["Cd", "1b", 0, 0, 0.5], ["Nb", "2d", "1/3", "2/3", 0.8299], ["O", "3e", 0.5, 0, 0], ["O", "6i", 0.1766, 0.8234, 0.6859]], "relaxed_in": "r²SCAN", "starting_structure": "a calculated one from the Materials Project"}, "values": {"mean_charges_e": {"Ba": 1.61, "Cd": 1.34, "Nb": 2.82, "O": -1.31}, "charges_of_unlike_sites_e": {"O1": -1.36, "O2": -1.29}, "mean_basin_volumes_Å3": {"Ba": 22.5, "Cd": 13.1, "Nb": 8.9, "O": 13.4}}, "ground_state": {"method": "r²SCAN", "program": "our DFT code", "energy_above_hull_meV_per_atom": 0, "magnetic_order": "none"}, "run_times": {"this_property": ["Our DFT code, r²SCAN single point with Bader charges (15 atoms, 240 k-points): 12 s on 4 vCPUs (AMD EPYC)."]}}